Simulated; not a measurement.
{"material": "amorphous SiO₂/largely crystalline HfO₂ with an oxide layer of Ra, at 3.6×10¹⁴ cations/cm²", "family": "thinner and thicker dipole layers between amorphous silica and largely crystalline hafnia", "design": {"dopant": "Ra", "codopant": null, "share": 50, "cations": 4}, "added_cations_1e14_per_cm2": {"Ra": 3.63}, "method": "Learned potentials made this structure. NEP89 quenched the two films, and PET-MAD relaxed them, and then, with every mass set to 25 u, melted the middle of the stack at 5000 K, held it at 3200 K for 4.5 ps, cooled it to 1400 K in 9 ps and then to 100 K, and relaxed it. r²SCAN at 500 eV (PAW, Γ point, dipole correction) then relaxed it for up to 12 steps, towards 0.12 eV/Å. Atoms tagged 0 stayed where the potentials put them, and those tagged 2 moved as one body. The undoped stacks' and crystalline oxides' values were calculated beforehand in the DFT code, with the same PAW files. A threshold shift is the vacuum step of a blank, which is the same stack with a layer of HfO₂, less this stack's. The blank's layer has as many cations as this one. What HSE06 adds to the blank is taken from a blank with eight. No cell was tested for whether bonds still join the silica to the hafnia.", "check_against_measurements": "At this dose the method failed its check. With La, Al and Y, mean shifts from the blank were 0.165 V off, where predicting no shift gives 0.166, though the three came out in the measured order. From the stack with no layer, which wasn't the check's zero, they were 0.05 V off. The measured values were interpolated or scaled from other doses, and the other elements and quantities are unchecked at this one. No measured shift was compared for Ra.", "limits": "There is no silicon channel, gate metal or fixed charge, and the layer was put at the interface by hand. The potentials have no explicit long-range electrostatics. PET-MAD's energies favour large dipoles more than r²SCAN's do, so it probably exaggerates differences between layers. The slab's free faces can set its gap. The melt's height is fixed by an assumed volume for each oxide, which the added thickness mostly repeats.", "note": "This is one small glass. Its step scatters from glass to glass by 0.6 to 1.2 V, depending on the layer, so only the mean of many is a prediction. A state's shares are as the DFT code divides it among the atoms, and another division would give other shares.", "zero_of_the_shifts": "The blank only adds HfO₂ to HfO₂, which should shift nothing, yet its vacuum step lies 0.21 ± 0.05 V from that of the stack with no layer, for an unknown cause. So the zero of these shifts is unsure by about that much, and those from the blank were mostly more negative than the measured ones.", "threshold_shift_of_all_cells_V": {"mean": -0.875, "standard_error": 0.082, "cells": 128, "mean_from_the_stack_with_no_layer": -0.662}, "r2SCAN": {"vacuum_step_hafnia_less_silica_eV": -1.28, "slab_gap_eV": 4.052, "highest_filled_state_shares": {"Si": 0.0, "O": 0.93, "Hf": 0.06, "Ra": 0.01}, "lowest_empty_state_shares": {"Si": 0.01, "O": 0.5, "Hf": 0.42, "Ra": 0.06}, "threshold_shift_V": -0.659, "largest_force_left_eV_per_angstrom": 0.087, "dopants": {"Ra": {"effective_coordination_number": 7.18, "oxygen_bond_angstrom": 2.864, "share_of_its_oxygens_on_Si": 0.23, "share_of_its_oxygens_on_Hf": 0.92}}, "Si_O_Si_bridges": 41, "oxygens_on_one_Si": 14, "O_O_bonds": 0}, "structure_from_the_learned_potentials": {"cell_angstrom": [10.5, 10.5, 28.0], "elements": "Si O O Si O O O O O O O O O O Si O O O O Si O Si O Si O O O Si O O Si O Si Si O O O O O Si O O Si Si Si Si Si O O O O O O Si Si O O O Si Si Si Si O O O O O O Si Si O O O O O Hf O O Hf Hf O O O Hf Hf O Hf O Hf O O Hf O O O O O O O O O O Hf Hf O Hf O Hf Hf Hf O O Hf O O O O O O O O Hf O O O O O O Hf O O Hf O Hf Hf O Hf O Hf Hf Hf O O O O Ra O Ra Ra Ra O O", "tags": "01100000110010110111111101010010011001101110101111100110110000110000011012222112121222122211122222122121112111112111221112112121122211112221212211111111", "positions_angstrom": [[5.218, 5.362, 7.805], [1.894, 6.534, 11.236], [8.019, 3.821, 9.141], [4.324, 3.213, 5.916], [1.137, 1.319, 5.732], [6.629, 0.207, 5.935], [0.399, 10.289, 7.886], [4.559, 6.758, 7.246], [2.617, 4.775, 9.456], [2.902, 1.267, 11.898], [2.836, 3.386, 5.274], [2.194, 7.564, 6.462], [0.835, 8.532, 9.911], [7.838, 1.337, 8.052], [1.458, 3.682, 9.033], [10.029, 7.092, 11.784], [4.456, 1.588, 6.045], [0.715, 2.507, 12.602], [8.351, 6.446, 9.457], [9.956, 4.522, 14.936], [5.597, 5.366, 9.352], [4.821, 9.449, 9.132], [4.394, 9.886, 10.641], [6.111, 2.261, 11.6], [0.028, 6.51, 5.314], [9.364, 1.152, 13.354], [10.154, 7.907, 7.467], [0.909, 7.773, 11.347], [5.563, 3.87, 5.04], [4.366, 4.037, 7.339], [1.985, 2.553, 11.645], [4.326, 9.26, 6.094], [7.028, 4.199, 5.742], [9.058, 5.058, 8.869], [1.46, 8.788, 12.458], [3.38, 8.829, 8.458], [7.637, 2.713, 5.95], [8.837, 9.041, 9.307], [5.399, 1.023, 12.377], [1.472, 2.885, 6.011], [4.296, 5.895, 11.421], [9.367, 0.978, 15.78], [7.69, 7.994, 9.815], [0.607, 7.782, 6.144], [2.844, 5.304, 11.001], [0.201, 0.11, 6.265], [10.37, 1.484, 14.602], [5.152, 3.494, 11.24], [9.188, 4.864, 16.392], [0.169, 3.063, 15.059], [6.186, 8.458, 9.231], [1.792, 2.91, 7.602], [9.182, 0.542, 5.954], [5.575, 5.037, 10.931], [7.95, 2.193, 9.383], [9.522, 5.233, 7.363], [6.617, 1.718, 10.172], [1.556, 2.468, 10.091], [10.381, 8.952, 8.699], [7.81, 1.194, 6.45], [5.103, 0.162, 6.487], [3.623, 8.076, 7.033], [0.02, 4.475, 9.451], [9.181, 1.918, 10.392], [5.194, 0.178, 8.094], [0.514, 9.245, 5.43], [6.644, 5.122, 7.037], [0.252, 3.848, 5.538], [9.777, 5.136, 5.776], [4.049, 0.16, 12.028], [2.595, 4.023, 11.957], [8.309, 4.967, 5.054], [10.45, 3.987, 19.11], [5.442, 8.389, 21.135], [5.444, 5.67, 20.951], [1.946, 6.924, 22.532], [1.945, 5.671, 20.951], [5.05, 7.428, 17.715], [9.615, 7.134, 15.803], [5.44, 1.669, 22.524], [5.794, 10.478, 17.332], [3.691, 0.376, 22.889], [8.159, 6.989, 17.594], [7.192, 9.507, 21.421], [0.193, 4.262, 21.438], [1.94, 3.144, 21.142], [2.096, 9.141, 14.248], [7.189, 2.816, 22.958], [8.939, 1.669, 22.526], [8.942, 3.147, 21.145], [0.572, 1.267, 17.768], [9.094, 5.318, 18.657], [3.709, 4.512, 19.226], [7.191, 8.071, 22.954], [1.936, 0.421, 20.937], [8.946, 5.675, 20.957], [8.939, 0.422, 20.938], [1.944, 8.391, 21.134], [8.277, 7.198, 14.285], [0.19, 2.816, 22.96], [5.441, 0.418, 20.936], [7.319, 2.636, 12.562], [3.692, 4.259, 21.431], [1.964, 0.214, 18.778], [0.142, 8.021, 17.264], [5.438, 4.508, 18.375], [3.694, 8.073, 22.953], [4.73, 6.912, 15.85], [9.274, 2.727, 12.166], [9.236, 8.361, 18.845], [7.32, 9.174, 19.312], [0.422, 5.826, 14.984], [5.443, 6.923, 22.533], [3.719, 9.709, 19.328], [0.103, 8.721, 14.883], [3.278, 1.695, 18.52], [7.189, 0.374, 22.893], [3.696, 5.628, 22.906], [6.158, 8.184, 15.466], [4.877, 5.014, 16.508], [0.224, 9.626, 19.325], [3.693, 9.507, 21.417], [7.329, 4.523, 19.22], [5.817, 2.595, 18.249], [7.193, 5.628, 22.911], [6.922, 5.337, 11.722], [8.943, 8.394, 21.143], [10.291, 6.736, 19.269], [0.123, 10.004, 16.513], [5.443, 3.143, 21.139], [0.2, 5.628, 22.914], [1.939, 1.669, 22.525], [1.208, 0.558, 14.804], [5.011, 0.862, 18.871], [6.639, 8.717, 17.402], [8.63, 9.47, 17.106], [0.194, 9.509, 21.419], [0.188, 0.374, 22.894], [8.945, 6.926, 22.539], [8.376, 6.434, 12.504], [7.192, 4.261, 21.436], [7.53, 8.029, 11.45], [3.69, 2.817, 22.954], [0.197, 8.072, 22.953], [2.073, 9.708, 17.063], [8.585, 1.753, 18.446], [3.82, 9.772, 13.345], [2.42, 7.162, 18.662], [7.33, 9.856, 13.617], [1.893, 3.477, 17.363], [3.041, 7.621, 15.178], [9.18, 4.524, 13.463]]}, "structure_after_r2SCAN": {"cell_angstrom": [10.5, 10.5, 28.0], "elements": "Si O O Si O O O O O O O O O O Si O O O O Si O Si O Si O O O Si O O Si O Si Si O O O O O Si O O Si Si Si Si Si O O O O O O Si Si O O O Si Si Si Si O O O O O O Si Si O O O O O Hf O O Hf Hf O O O Hf Hf O Hf O Hf O O Hf O O O O O O O O O O Hf Hf O Hf O Hf Hf Hf O O Hf O O O O O O O O Hf O O O O O O Hf O O Hf O Hf Hf O Hf O Hf Hf Hf O O O O Ra O Ra Ra Ra O O", "tags": "01100000110010110111111101010010011001101110101111100110110000110000011012222112121222122211122222122121112111112111221112112121122211112221212211111111", "positions_angstrom": [[5.218, 5.362, 7.805], [2.081, 6.668, 11.238], [8.022, 3.823, 9.114], [4.324, 3.213, 5.916], [1.137, 1.319, 5.732], [6.629, 0.207, 5.935], [0.399, 10.289, 7.886], [4.559, 6.758, 7.246], [2.627, 4.828, 9.45], [2.884, 1.327, 11.969], [2.836, 3.386, 5.274], [2.194, 7.564, 6.462], [0.807, 8.508, 9.918], [7.838, 1.337, 8.052], [1.481, 3.711, 9.034], [10.098, 6.824, 11.666], [4.456, 1.588, 6.045], [0.693, 2.652, 12.564], [8.332, 6.455, 9.41], [9.769, 4.331, 14.938], [5.59, 5.29, 9.347], [4.796, 9.466, 9.15], [4.283, 9.911, 10.625], [6.11, 2.162, 11.643], [0.028, 6.51, 5.314], [9.427, 0.973, 13.212], [10.154, 7.907, 7.467], [0.894, 7.72, 11.342], [5.563, 3.87, 5.04], [4.366, 4.037, 7.339], [1.99, 2.618, 11.654], [4.326, 9.26, 6.094], [7.028, 4.199, 5.742], [9.064, 5.062, 8.871], [1.243, 8.751, 12.513], [3.38, 8.829, 8.458], [7.637, 2.713, 5.95], [8.83, 9.05, 9.288], [5.374, 0.912, 12.38], [1.472, 2.885, 6.011], [4.389, 5.855, 11.433], [9.097, 0.674, 15.656], [7.687, 8.001, 9.803], [0.607, 7.782, 6.144], [2.905, 5.351, 10.996], [0.201, 0.11, 6.265], [10.189, 1.254, 14.614], [5.165, 3.421, 11.299], [8.914, 4.69, 16.326], [-0.094, 2.835, 15.064], [6.164, 8.481, 9.267], [1.792, 2.91, 7.602], [9.182, 0.542, 5.954], [5.616, 4.941, 10.923], [7.952, 2.201, 9.381], [9.522, 5.233, 7.363], [6.632, 1.711, 10.183], [1.63, 2.5, 10.083], [10.381, 8.952, 8.699], [7.81, 1.194, 6.45], [5.103, 0.162, 6.487], [3.623, 8.076, 7.033], [0.038, 4.486, 9.432], [9.2, 1.943, 10.366], [5.194, 0.178, 8.094], [0.514, 9.245, 5.43], [6.644, 5.122, 7.037], [0.252, 3.848, 5.538], [9.777, 5.136, 5.776], [3.962, 0.141, 12.052], [2.623, 4.084, 11.955], [8.309, 4.967, 5.054], [10.185, 3.775, 19.08], [5.177, 8.146, 21.119], [5.178, 5.427, 20.935], [1.68, 6.682, 22.516], [1.679, 5.428, 20.935], [4.802, 7.138, 17.668], [9.418, 6.902, 15.797], [5.175, 1.426, 22.508], [5.509, 10.186, 17.252], [3.425, 0.133, 22.873], [7.918, 6.759, 17.612], [6.926, 9.264, 21.405], [-0.073, 4.019, 21.422], [1.674, 2.901, 21.126], [1.969, 9.016, 14.3], [6.924, 2.573, 22.942], [8.674, 1.426, 22.511], [8.677, 2.904, 21.13], [0.349, 1.042, 17.699], [8.836, 5.12, 18.701], [3.464, 4.238, 19.216], [6.926, 7.828, 22.939], [1.67, 0.178, 20.922], [8.681, 5.432, 20.941], [8.674, 0.179, 20.922], [1.679, 8.148, 21.118], [8.226, 7.161, 14.203], [-0.075, 2.573, 22.944], [5.175, 0.175, 20.921], [7.305, 2.481, 12.642], [3.427, 4.016, 21.415], [1.72, 0.018, 18.744], [-0.122, 7.782, 17.279], [5.19, 4.22, 18.376], [3.428, 7.83, 22.937], [4.545, 6.601, 15.8], [9.256, 2.648, 12.183], [8.974, 8.159, 18.841], [7.041, 8.968, 19.293], [0.306, 5.575, 15.096], [5.178, 6.68, 22.518], [3.45, 9.463, 19.319], [0.003, 8.493, 14.92], [3.068, 1.447, 18.454], [6.924, 0.132, 22.878], [3.43, 5.385, 22.89], [6.004, 7.843, 15.46], [4.624, 4.703, 16.512], [-0.039, 9.429, 19.299], [3.428, 9.264, 21.401], [7.071, 4.289, 19.226], [5.625, 2.306, 18.28], [6.928, 5.385, 22.895], [7.008, 5.213, 11.641], [8.678, 8.151, 21.127], [10.019, 6.549, 19.319], [-0.112, 9.761, 16.526], [5.177, 2.9, 21.123], [-0.065, 5.385, 22.898], [1.674, 1.426, 22.509], [1.049, 0.393, 14.869], [4.771, 0.572, 18.815], [6.373, 8.436, 17.386], [8.373, 9.23, 17.068], [-0.071, 9.266, 21.403], [-0.078, 0.131, 22.878], [8.68, 6.683, 22.523], [8.381, 6.4, 12.432], [6.927, 4.018, 21.42], [7.577, 7.99, 11.434], [3.425, 2.574, 22.939], [-0.068, 7.829, 22.937], [1.844, 9.449, 17.061], [8.372, 1.544, 18.449], [3.651, 9.718, 13.328], [2.151, 6.955, 18.649], [7.234, 9.83, 13.867], [1.709, 3.306, 17.263], [2.92, 7.443, 15.144], [9.077, 4.442, 13.448]]}, "run_times": ["melt and quench of 2 cells with the learned potential PET-MAD, 64 runs (152 atoms): 1,861 to 4,522 s each on 4 vCPUs (AMD EPYC, Intel Xeon).", "r²SCAN relaxation, 128 runs (152 atoms): 225 to 1,373 s each on 16 vCPUs (AMD EPYC, Intel Xeon).", "HSE06 single point, 4 runs (152 atoms): 377 to 443 s each on 16 vCPUs (AMD EPYC)."]}